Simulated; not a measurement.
{"formula": "LaNiAl4", "space_group": "Cmcm", "property": "electric field gradients and quadrupole couplings", "method": {"name": "r²SCAN", "program": "our DFT code", "known_error": "In our tests on 74 crystals, 83 quadrupole couplings of various elements lay typically 10% from the measured ones, and within 25% four times in five, though small ones can be far off."}, "notes": ["The gradients are for atoms at rest. Vzz is the tensor's principal value of largest size. A coupling is the size of eQVzz/h, for the isotope's tabulated quadrupole moment Q (Stone, IAEA, INDC(NDS)-0833, 2021). A site's number counts its element's sites in the structure's order.", "The gradient at Ni is less sure than the known error says. In our repeats of gradients over 0.3 × 10²¹ V/m² that passed our other checks, our DFT code's and VASP's sizes differed by over a quarter at 17 of 48 sites of Ni and 12 of 44 of Ir, against 4% of all others."], "caution": "Some of these results are doubtful; see the notes after them.", "structure": {"cell": {"a": 4.145, "b": 15.921, "c": 6.676}, "sites": [["La", "4c", 0, 0.3857, 0.25], ["Ni", "4c", 0, 0.7255, 0.25], ["Al", "4a", 0, 0, 0], ["Al", "4c", 0, 0.5809, 0.25], ["Al", "8f", 0, 0.1932, 0.0555]], "relaxed_in": "r²SCAN", "starting_structure": "a calculated one from the Alexandria database"}, "values": {"sites": {"La": {"Vzz_1e21_V_per_m2": 8.86, "asymmetry": 0.64, "isotope": "139La", "quadrupole_coupling_size_MHz": 44.1, "highest_NQR_line_MHz": 9.05}, "Ni": {"Vzz_1e21_V_per_m2": -1.36, "asymmetry": 0.79, "isotope": "61Ni", "quadrupole_coupling_size_MHz": 5.31, "highest_NQR_line_MHz": 2.92}, "Al1": {"Vzz_1e21_V_per_m2": 1.41, "asymmetry": 0.8, "Vzz_axis": "at 45° to its shortest bond (to Al)", "isotope": "27Al", "quadrupole_coupling_size_MHz": 5.0, "highest_NQR_line_MHz": 1.37}, "Al2": {"Vzz_1e21_V_per_m2": -3.38, "asymmetry": 0.32, "Vzz_axis": "along b (towards a neighbouring Ni)", "isotope": "27Al", "quadrupole_coupling_size_MHz": 12.0, "highest_NQR_line_MHz": 3.52}, "Al3": {"Vzz_1e21_V_per_m2": 2.31, "asymmetry": 0.71, "Vzz_axis": "along b", "isotope": "27Al", "quadrupole_coupling_size_MHz": 8.2, "highest_NQR_line_MHz": 2.27}}}, "ground_state": {"method": "r²SCAN", "program": "our DFT code", "energy_above_hull_meV_per_atom": 33, "magnetic_order": "none"}, "notes_on_the_results": {"notes": ["By Löwdin's projections, Al1's p orbital along the axis of Vzz holds 0.63 electrons, and the two across it 0.71 each on average; Al2's p orbital along the axis of Vzz holds 0.79 electrons, and the two across it 0.64 each on average; Al3's p orbital along the axis of Vzz holds 0.68 electrons, and the two across it 0.79 each on average. These counts move charge from anions to cations, so they compare only between sites with like neighbours, and to about 0.03 electron. In our tests an imbalance of under 0.2 electron followed the gradient poorly.", "At La and Ni, a coarser mesh of k-points may change the gradient by up to a quarter, or by 0.04 × 10²¹ V/m² where it is small.", "The remaining notes are on the crystal's structure and ground state.", "Learned potentials relaxed some other structures of this formula and put them higher, and DFT didn't calculate them, so one may still be lower."]}, "run_times": {"this_property": ["Our DFT code, r²SCAN single point with electric field gradients (12 atoms, 800 k-points): 15 s on 16 vCPUs (AMD EPYC).", "Our DFT code, r²SCAN single point with electric field gradients (12 atoms, 384 k-points): 27 s on 4 vCPUs (AMD EPYC).", "Our DFT code, r²SCAN single point (12 atoms, 384 k-points): 33 s on 4 vCPUs (AMD EPYC).", "Together these used 8.0 vCPU-minutes."]}}